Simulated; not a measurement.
{"formula": "(NO)(BrF4)", "space_group": "I4cm", "property": "refractive index and optical absorption", "method": {"name": "r²SCAN+rVV10 by independent particles, moved to HSE06's gap, without excitons, local fields, phonons or spin–orbit coupling", "program": "dft", "known_error": "In our tests on three crystals of molecules or rare-gas atoms the refractive index was 6 to 9% too high, partly because their relaxed cells are denser than the measured ones."}, "notes": ["Local fields, which are strong in a molecule or a molecular ion, would lower the index most along its bonds, and can halve the birefringence.", "The onsets rest on HSE06's gap, which is too narrow in such crystals, and leave out excitons, which lower a real edge and so take back much of that error, or reverse it. In our two tests, that gap lay 0.3 and 0.4 eV above the measured edge of absorption.", "Coordinates of k are in the reciprocal axes of the conventional cell."], "caution": "The crystal's structure or ground state is in some doubt; see the notes after the results.", "structure": {"cell": {"a": 6.113, "c": 10.697}, "sites": [["N", "4a", 0, 0, 0], ["Br", "4b", 0.5, 0, 0.1771], ["O", "4a", 0, 0, 0.3995], ["F", "8c", 0.1518, 0.6518, 0.3003], ["F", "8c", 0.1623, 0.6623, 0.0482]], "relaxed_in": "r²SCAN+rVV10", "starting_structure": "a calculated one, made by putting other elements into a structure from the Materials Project or the Crystallography Open Database and relaxing it with the learned potential PET-OMat"}, "values": {"refractive_index_at_long_wavelengths": 1.78, "electronic_permittivity": 3.15, "refractive_index_at_589_nm": 1.84, "refractive_index_at_589_nm_by_polarisation": {"across c": 1.78, "along c": 1.95}, "birefringence_at_long_wavelengths": 0.161, "birefringence_at_589_nm": 0.161, "abbe_number": 14, "onset_of_direct_absorption_at_1_per_μm_eV": 3.35, "onset_above_band_gap_eV": 0.02, "onset_of_direct_absorption_at_10_per_μm_eV": 3.45, "direct_absorption_at_589_nm_per_μm": 0, "efficiency_of_an_ideal_solar_cell_0.5_μm_thick_by_direct_absorption_percent": 2.0}, "ground_state": {"method": "r²SCAN+rVV10", "program": "dft", "energy_above_hull_meV_per_atom": 0, "magnetic_order": "none"}, "notes_on_the_results": {"notes": ["Every transition is moved up by 1.40 eV, which makes the least direct gap 3.33 eV, as in HSE06. That is also its band gap.", "The transition across r²SCAN+rVV10's least direct gap, at the zone-boundary point k = (0.5, 0.5, 0), is weak: its Kane energy 2|p|²/m is 0.03 eV, as a mean over polarisations (0.04 across c and 0.00 along c). That is summed over the 2 transitions within about 0.03 eV of the lowest. No transition at that point up to 3.0 eV higher has a mean Kane energy of 1 eV.", "The polarisations' onsets lie close together: their spread, from where one reaches 1 per μm to where all do, is 0.05 eV.", "Up to 10 eV, the mean ε₂, smoothed by 0.1 eV, has 5 peaks, of which the lowest in energy and the most prominent are 2.0 at 3.6 eV, 2.6 at 6.0 eV, 8.9 at 7.2 eV and 6.1 at 9.2 eV.", "The remaining notes are on the crystal's structure and ground state.", "In our tests on crystals of molecules, so narrow a gap in r²SCAN+rVV10 was typically 25 to 40% narrower than HSE06's, which may itself be too narrow."]}, "run_times": {"this_property": ["HSE06 single point with band energies (14 atoms, 75 k-points, bands at 4 k-points): 38 s on 16 vCPUs (AMD EPYC).", "r²SCAN+rVV10 single point with independent-particle optics (14 atoms, 5×5×5 k-mesh, 89 bands, k·p interpolation between the k-points): 47 s on 4 vCPUs (Intel Xeon).", "r²SCAN+rVV10 single point with independent-particle optics (14 atoms, 5×5×5 k-mesh, 1 k-point for the optics, 21 empty bands): 37 s on 4 vCPUs (Intel Xeon).", "Together these used 16 vCPU-minutes."]}}